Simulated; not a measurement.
{"formula": "Cs2SiSeS2", "space_group": "C2/m", "property": "spin–orbit splittings at the band edges", "method": {"name": "r²SCAN with spin–orbit coupling", "program": "dft", "known_error": "In our tests on 11 semiconductors with no atom heavier than tellurium, r²SCAN's split-off energies were typically 5% under the measured ones (in Carrier and Wei, arXiv:cond-mat/0403409), while its gaps are usually too narrow, and its spin splittings have had only one test against measurement (Sakano et al., arXiv:1205.3005)."}, "notes": ["The bands, and so the gap, were made self-consistent with spin–orbit coupling, with no atom moved.", "The crystal has an inversion, which with time reversal keeps every level twofold, so no band's spins are split.", "Coordinates of k are in the reciprocal axes of the conventional cell.", "The remaining notes are on the crystal's structure and ground state.", "The gap in r²SCAN+rVV10 is typically 20 to 30% too narrow, by our tests."], "values": {"r²SCAN_gap_without_the_coupling_eV": 3.14, "r²SCAN_gap_with_the_coupling_eV": 3.12, "valence_top_at": "zone-boundary point k = (1, 0, 0)", "conduction_bottom_at": "zone-boundary point k = (1, 0, −0.5)", "valence_spin_splitting_meV": 0, "valence_spin_splitting_coefficient_α_eV_Å": 0, "conduction_spin_splitting_meV": 0, "conduction_spin_splitting_coefficient_α_eV_Å": 0}, "structure": {"cell": {"a": 13.746, "b": 7.205, "c": 9.963, "beta": 125.11}, "sites": [["Cs", "4i", 0.0735, 0, 0.3559], ["Cs", "4i", 0.2878, 0, 0.1767], ["Si", "4i", 0.3888, 0, 0.8275], ["Se", "4i", 0.3943, 0, 0.6092], ["S", "4g", 0, 0.2756, 0], ["S", "4i", 0.2207, 0, 0.7797]], "relaxed_in": "r²SCAN+rVV10", "starting_structure": "a calculated one, made by putting other elements into a structure from the Materials Project or the Crystallography Open Database and relaxing it with the learned potential PET-OMat"}, "ground_state": {"method": "r²SCAN+rVV10", "program": "dft", "energy_above_hull_meV_per_atom": 0, "magnetic_order": "none"}, "notes_on_the_results": {"notes": ["Without the coupling, neither edge is a threefold level that lies clear of the other bands, so no split-off energy is given."]}, "run_times": {"this_property": ["r²SCAN single point, 2 runs (12 atoms): 11 s (30 k-points) and 18 s (100 k-points) on 4 vCPUs (AMD EPYC).", "r²SCAN single point with band energies (12 atoms, 30 k-points, bands at 74 k-points): 11 s on 16 vCPUs (AMD EPYC).", "r²SCAN single point with band energies (12 atoms, 30 k-points, bands at 36 k-points): 22 s on 4 vCPUs (Intel Xeon).", "r²SCAN+SOC single point with band energies (12 atoms, 30 k-points, with a search for the band edges over many further k-points): 22 s on 16 vCPUs (AMD EPYC).", "Together these used 12 vCPU-minutes."]}}